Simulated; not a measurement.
{"formula": "Fr4PdSi2O7", "space_group": "P-1", "property": "relaxed structure and formation energy", "method": {"name": "r²SCAN", "program": "dft", "known_error": "On oxides and halides in our tests, it missed measured formation enthalpies by 0.07 eV per atom and volumes by 1% on average."}, "notes": ["The values with spin–orbit coupling rest on a further run, with no atom moved. All the others leave it out.", "The hull is built from a list of measured and predicted phases of these elements, in the same method. Most of those were relaxed by a learned potential and then loosely by DFT, which in a few left the potential's cell as it was.", "A label such as Fr1 counts that element's sites, in the structure's order.", "Our list of phases has no other structure of this formula, so none was compared.", "Nearly all the compounds of Fr from which the hull is built are copies of like elements' compounds, so a missing competing phase is likelier than usual.", "Francium has no stable isotope, so this crystal is radioactive.", "In our tests on compounds of Rh, Ir, Pd, Pt or Au with oxygen or a halogen, the gap in r²SCAN was typically 30 to 50% narrower than HSE06's, which may itself be too wide."], "structure": {"cell": {"a": 6.625, "b": 7.71, "c": 7.723, "alpha": 115.12, "beta": 100.41, "gamma": 109.77}, "sites": [["Fr", "2i", 0.1637, 0.3956, 0.7781], ["Fr", "2i", 0.4424, 0.9618, 0.7278], ["Pd", "1a", 0, 0, 0], ["Si", "2i", 0.2942, 0.4182, 0.2835], ["O", "1h", 0.5, 0.5, 0.5], ["O", "2i", 0.0394, 0.2607, 0.2651], ["O", "2i", 0.3122, 0.6237, 0.271], ["O", "2i", 0.3236, 0.2403, 0.0864]], "relaxed_in": "r²SCAN", "before_relaxation": {"source": "a guess, made by putting other elements into another crystal's structure, with its cell estimated from like compounds, by learned potentials and a fit to DFT's volumes", "space_group": "P-1", "cell": {"a": 6.695, "b": 7.692, "c": 7.728, "alpha": 114.85, "beta": 100.27, "gamma": 109}, "sites": [["Fr", "2i", 0.1669, 0.4018, 0.7781], ["Fr", "2i", 0.4362, 0.9606, 0.7266], ["Pd", "1a", 0, 0, 0], ["Si", "2i", 0.2941, 0.4207, 0.2818], ["O", "1h", 0.5, 0.5, 0.5], ["O", "2i", 0.0392, 0.2654, 0.2686], ["O", "2i", 0.312, 0.6307, 0.2678], ["O", "2i", 0.3243, 0.2379, 0.0816]]}}, "values": {"formation_energy_eV_per_atom": -2.178, "energy_above_hull_meV_per_atom": 0, "band_gap_eV": 2.37, "gap_is_direct": false, "least_direct_gap_eV": 2.49, "density_g_per_cm3": 6.23, "volume_Å3_per_atom": 22.2, "magnetic_order": "none", "formation_energy_with_spin_orbit_eV_per_atom": -2.181, "band_gap_with_spin_orbit_eV": 2.34, "least_direct_gap_with_spin_orbit_eV": 2.46, "dimensions_of_bonding": 3, "is_polar": false, "nearest_neighbours_Å": {"Si–O": 1.59, "Pd–O": 2.05, "Fr–O": 3.05}, "neighbours": {"Fr1": "8 O at 3.05 to 3.61 Å and 1 Si at 3.59 Å", "Fr2": "6 O at 3.05 to 3.43 Å", "Pd": "4 O (2 at 2.05 and 2 at 2.06 Å) [PdO₄ square, angles 76 to 104°]", "Si": "4 O (1 at 1.59, 1 at 1.65 and 2 at 1.66 Å) [SiO₄ tetrahedron, angles 100 to 116°]", "O1": "2 Si at 1.66 Å (180° apart) and 4 Fr (2 at 3.43 and 2 at 3.49 Å)", "O2": "1 Si at 1.65 Å, 1 Pd at 2.06 Å (Si–O–Pd 92°) and 3 Fr (1 at 3.09, 1 at 3.46 and 1 at 3.49 Å)", "O3": "1 Si at 1.59 Å and 5 Fr (4 at 3.05 to 3.22 and 1 at 3.61 Å)", "O4": "1 Si at 1.66 Å, 1 Pd at 2.05 Å (Si–O–Pd 92°) and 4 Fr at 3.10 to 3.26 Å"}, "shortest_distances_of_other_pairs_Å": {"Pd–Si": 2.68, "Si–Si": 3.32, "Fr–Pd": 3.75, "Fr–Fr": 3.88}, "lowest_mixture_of_other_formulas": [{"formula": "Fr2SiO3", "space_group": "P2_1/c", "share_of_atoms": 0.857, "formation_energy_eV_per_atom": -2.421, "structure_is_by_analogy": true}, {"formula": "PdO", "space_group": "P4_2/mmc", "share_of_atoms": 0.143, "formation_energy_eV_per_atom": -0.586, "structure_is_from": "the Materials Project"}], "energy_above_that_mixture_meV_per_atom": -19}, "notes_on_the_results": {"notes": ["DFT reaches this structure both by itself and after a learned potential has taken the relaxation's first steps. No distortion of lower symmetry was looked for, except any that an order of spins or orbitals brings, so the crystal may be unstable against one.", "Through its 4 O, Pd shares edges with 2 Si. Through its 4 O, Si shares an edge with 1 Pd, and a corner with 1 Si (Si–O–Si 180°). That count leaves out Fr.", "The formation energy is relative to bcc Fr (a calculated form, as the solid has never been made), fcc Pd (ferromagnetic in r²SCAN, unlike the real metal; the moments lower that metal by about 10 meV per Pd atom), diamond Si and O₂ molecules.", "The relaxed crystal is itself among the listed phases, one built by analogy with a form of Cs₄PdSi₂O₇.", "No moments survive from a start with parallel spins.", "The band gap is indirect, from the zone-boundary point k = (0, 0.5, 0) to the zone-boundary point k = (0, 0.5, −0.5). The least direct gap lies at the zone-boundary point k = (0, 0.5, −0.5). Here k is in the reciprocal axes of the conventional cell."]}, "run_times": {"relaxation_and_ground_state": ["The learned potential PET-MAD, first guess at the structure, which DFT may not use (14 atoms): 12 s on 4 vCPUs (Intel Xeon).", "r²SCAN single point, 3 runs (14 atoms): from 10 s (36 k-points, spin-polarised) to 70 s (150 k-points) on 16 vCPUs, summing to 1.8 min.", "r²SCAN single point (14 atoms, 3×3×3 k-mesh): 32 s on 4 vCPUs (Intel Xeon).", "r²SCAN relaxation, 2 runs (14 atoms): 37 s (3×3×3 k-mesh, 7 steps) and 1.7 min (36 k-points, 10 steps) on 16 vCPUs (Intel Xeon).", "r²SCAN single point with band energies, 2 runs (14 atoms, 36 k-points): 21 s (bands at 69 k-points) and 48 s (bands at 150 k-points) on 16 vCPUs (Intel Xeon).", "r²SCAN+SOC single point with band energies (14 atoms, 3×3×3 k-mesh, bands at 14 k-points): 63 s on 16 vCPUs (Intel Xeon).", "Together these used 1.7 vCPU-hours."]}}